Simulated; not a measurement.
{"formula": "Ti3N", "space_group": "R-3c", "property": "Bader charges", "method": {"name": "r²SCAN, with Bader's analysis of the density", "program": "our DFT code", "known_error": "In our tests on over 100 crystals, our DFT code's and VASP's mean charges of an element differed by 0.01 e in the median, and by about 0.3 e at most, in perchlorates, where our DFT code's match a calculation with all the electrons."}, "notes": ["A Bader charge is not an oxidation state: in a salt it's usually smaller, and in an alloy it also counts how the atoms share the space.", "Our own script averages the atoms' charges, and gives any maximum of the density on a bond between two like atoms of a non-metal or metalloid to those atoms.", "Electrons between the atoms, as in an electride, count as an atom's unless the density has a maximum there."], "caution": "The crystal's structure or ground state is in some doubt; see the notes after the results.", "structure": {"cell": {"a": 5.131, "c": 14.483}, "sites": [["Ti", "18e", 0.3463, 0, 0.25], ["N", "6b", 0, 0, 0]], "relaxed_in": "r²SCAN", "starting_structure": "a calculated one, made by putting other elements into a structure from the Materials Project or the Crystallography Open Database and relaxing it with the learned potential PET-OMat"}, "values": {"mean_charges_e": {"Ti": 0.68, "N": -2.05}, "mean_basin_volumes_Å3": {"Ti": 14.5, "N": 11.7}}, "ground_state": {"method": "r²SCAN", "program": "our DFT code", "energy_above_hull_meV_per_atom": 27, "magnetic_order": "none"}, "notes_on_the_results": {"notes": ["The remaining notes are on the crystal's structure and ground state.", "Another structure of this formula, one from Alexandria in space group P6_322, lies 13 meV per atom below the crystal."]}, "run_times": {"this_property": ["Our DFT code, r²SCAN single point with Bader charges (8 atoms, 800 k-points): 25 s on 4 vCPUs (AMD EPYC)."]}}